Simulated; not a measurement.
{"formula": "Cu2HgSnS4", "space_group": "I-42m", "property": "orbital make-up of the electronic states", "method": {"name": "r²SCAN, with Löwdin's projections of the states", "program": "our DFT code", "known_error": "In our tests on 61 crystals, our DFT code and VASP agreed within 0.05 eV on a centre and 1 point on a share nine times in ten, but another choice of orbitals often changes a share by 10 to 60% of itself, and typically moves a centre by 0.1 eV, or by 0.3 for an early metal's d and 0.7 for a metal's p."}, "notes": ["Our DFT code projects the states on free atoms' orbitals, made orthogonal by Löwdin's method, and our own script averages over energy, so counts and shares are approximate.", "A shell's centre is the mean energy of the middle 80% of its filled states, over all its element's atoms, and its marks are the means around their 10% and 90% points. Its count includes its share of the bonds, so a formally empty shell has one too.", "Energies are from the Fermi level, and states are counted down to −12 eV, or −17 for Hg 5d, Sn 5s, Sn 5p and S 3p. A shell may have gaps between its marks, so its centre is a mean and needn't be a level. Weight in a distant band can pull a mark far out, and the centre too.", "Densities of states are of both spins, and are converged to about 5%, except beside narrow peaks and in dips. Those at the Fermi level are averaged over about 0.1 eV, so beside a steep edge they take in its tail.", "The rest of the states lies in shells that aren't named, such as most elements' outer s, or in no orbital, as between the atoms. Most metals' empty p shells aren't projected on, so their neighbours' counts and shares take in part of that weight.", "These states are calculated without spin–orbit coupling, which would split Hg 5d and Sn 5p.", "The remaining notes are on the crystal's structure and ground state.", "r²SCAN puts Cu's and Ag's filled d levels too high, so such a compound's gap is typically 0.6 to 1.1 eV too narrow, and can close."], "structure": {"cell": {"a": 5.587, "c": 10.931}, "sites": [["Cu", "4d", 0, 0.5, 0.25], ["Hg", "2a", 0, 0, 0], ["Sn", "2b", 0, 0, 0.5], ["S", "8i", 0.2399, 0.2399, 0.3588]], "relaxed_in": "r²SCAN", "starting_structure": "a calculated one from the Materials Project"}, "values": {"filled_shells": {"Cu 3d": {"electrons_per_atom": 9.7, "centre_eV": -1.89, "lower_mark_eV": -3.9, "upper_mark_eV": -0.8}, "Hg 5d": {"electrons_per_atom": 10.0, "centre_eV": -7.36, "lower_mark_eV": -7.8, "upper_mark_eV": -5.6}, "Sn 5s": {"electrons_per_atom": 1.3, "centre_eV": -9.1, "lower_mark_eV": -14.7, "upper_mark_eV": -4.2}, "Sn 5p": {"electrons_per_atom": 2.0, "centre_eV": null, "lower_mark_eV": null, "upper_mark_eV": -2.0}, "S 3p": {"electrons_per_atom": 4.8, "centre_eV": -4.06, "lower_mark_eV": -6.8, "upper_mark_eV": -1.1}}, "states_at_the_fermi_level_per_eV_per_atom": 0.003, "mean_states_per_eV_per_atom_in_ranges_from_the_fermi_level": {"−1.5 to 0 eV": 0.81, "−0.3 to 0 eV": 0.17, "0 to 0.3 eV": 0.001, "0 to 1.5 eV": 0.12}, "shares_at_the_fermi_level_percent": {"Cu 3d": 47, "S 3p": 47, "Hg 5d": 1, "Sn 5p": 1, "the rest": 4}, "states_at_the_fermi_level_per_eV_per_atom_of_its_element": {"Cu 3d": 0.006, "Hg 5d": 0.0, "Sn 5s": 0.0, "Sn 5p": 0.0, "S 3p": 0.003}}, "ground_state": {"method": "r²SCAN", "program": "our DFT code", "energy_above_hull_meV_per_atom": 6, "magnetic_order": "none"}, "notes_on_the_results": {"notes": ["Part of Sn 5p lies far down, among the s bands, which pull its lower mark down to −14.0 eV, and can pull its centre too, which comes out at −6.68 eV, so neither is given as a value.", "Within 1.5 eV of the Fermi level the density of states, per eV and atom and averaged over about 0.1 eV, is highest (1.28) at the lower end of that range. Unaveraged, it is under 0.002, as in a gap or a very light band, from about −0.03 to +0.23 eV."]}, "run_times": {"this_property": ["Our DFT code, r²SCAN single point with density of states (8 atoms, 7×7×7 k-mesh, 13×13×13 k-mesh for the density of states): 13 s on 16 vCPUs (AMD EPYC)."]}}